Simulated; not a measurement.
{"formula": "FeIBr", "space_group": "P-1", "property": "orbital make-up of the electronic states", "method": {"name": "r²SCAN+U+rVV10 (U = 2.5 eV on Fe), with Löwdin's projections of the states", "program": "our DFT code", "known_error": "In our tests on eleven compounds of Cr to Ni, VASP's U, which acts on other orbitals than our DFT code's, gave the d states 1 to 9 points more of the valence edge, in one made the lowest empty state another band's, and moved the d states' centre up by up to 0.4 eV and the anion's p down by up to 0.6 in the five where those were compared, while another choice of orbitals often changes a share by 10 to 60% of itself."}, "notes": ["Our DFT code projects the states on free atoms' orbitals, made orthogonal by Löwdin's method, and our own script averages over energy, so counts and shares are approximate.", "A shell's centre is the mean energy of the middle 80% of its filled states, over all its element's atoms, and its marks are the means around their 10% and 90% points. Its count includes its share of the bonds, so a formally empty shell has one too.", "Energies are from the valence-band top, and states are counted down to −12 eV, or −17 for I 5p and Br 4p. A shell may have gaps between its marks, so its centre is a mean and needn't be a level. Weight in a distant band can pull a mark far out, and the centre too.", "The U lowers the filled states of the shell that it acts on and raises the empty ones, so these figures depend on its size.", "The shares of the highest filled and the lowest empty state are means over any states that are degenerate with them. Those within 0.3 eV can differ, since a flatter band nearby can outweigh that state.", "The rest of the states lies in shells that aren't named, such as most elements' outer s, or in no orbital, as between the atoms. Most metals' empty p shells aren't projected on, so their neighbours' counts and shares take in part of that weight.", "These states are calculated without spin–orbit coupling, which would split Br 4p and I 5p.", "The remaining notes are on the crystal's structure and ground state.", "In our tests on five chlorides and bromides, the gap in r²SCAN with a U was up to 1.5 eV too narrow.", "r²SCAN+U+rVV10 can choose the wrong magnetic order, or give one to a crystal that really has none.", "With a U, an order of the d orbitals can distort a crystal far more than it really does."], "caution": "The crystal's structure or ground state is in some doubt; see the notes after the results.", "structure": {"cell": {"a": 4.078, "b": 7.26, "c": 7.884, "alpha": 117.21, "beta": 103.59, "gamma": 91.53}, "sites": [["Fe", "2i", 0.0784, 0.2603, 0.1549], ["I", "2i", 0.1436, 0.9473, 0.2411], ["Br", "2i", 0.357, 0.5192, 0.7284]], "relaxed_in": "r²SCAN+U+rVV10 (U = 2.5 eV on Fe)", "starting_structure": "a calculated one from the Alexandria database"}, "values": {"filled_shells": {"Fe 3d": {"electrons_per_atom": 6.3, "centre_eV": -4.17, "lower_mark_eV": -5.5, "upper_mark_eV": -1.0}, "I 5p": {"electrons_per_atom": 5.5, "centre_eV": -1.81, "lower_mark_eV": -3.8, "upper_mark_eV": -0.6}, "Br 4p": {"electrons_per_atom": 5.6, "centre_eV": -2.74, "lower_mark_eV": -4.6, "upper_mark_eV": -1.4}}, "shares_within_0.3_eV_of_the_valence_band_top_percent": {"I 5p": 74, "Fe 3d": 21, "Br 4p": 5, "the rest": 1}, "shares_within_0.3_eV_of_the_conduction_band_bottom_percent": {"Fe 3d": 88, "I 5p": 4, "Br 4p": 3, "the rest": 5}, "shares_of_the_highest_filled_state_percent": {"I 5p": 82, "Fe 3d": 14, "Br 4p": 3, "the rest": 1}, "shares_of_the_lowest_empty_state_percent": {"Fe 3d": 92, "Br 4p": 2, "I 5p": 2, "the rest": 4}}, "ground_state": {"method": "r²SCAN+U+rVV10", "program": "our DFT code", "energy_above_hull_meV_per_atom": 76, "magnetic_order": "antiferromagnetic"}, "notes_on_the_results": {"notes": ["The remaining notes are on the crystal's structure and ground state.", "The crystal's relaxation began in space group C2/m with 6 atoms in the primitive cell, and didn't keep that symmetry.", "The electrons with a U may settle in several states, and this is the lowest that a search found in this cell."]}, "run_times": {"this_property": ["Our DFT code, r²SCAN+U+rVV10 single point with density of states (12 atoms, 4×4×4 k-mesh, 567-point k-mesh for the density of states, spin-polarised): 60 s on 16 vCPUs (AMD EPYC)."]}}